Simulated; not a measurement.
{"formula": "HfS2", "space_group": "P-3m1", "property": "a dopant's or impurity's charge states, levels and formation energy", "of": {"defect": "Sn on S's site"}, "series": ["Guests on S's site in HfS2 (P-3m1)", "Sn on S's site in different crystals"], "results": {"r²SCAN+rVV10": {"method": {"name": "r²SCAN+rVV10 supercell at one k-point, searched from several starting structures in PBEsol, corrected for its size, and set against HSE06's band edges, with the energies of the states that are stable or nearly so from a larger supercell of 108 atoms at four k-points", "program": "VASP 6.6.1 for the supercells and the alignment of the band edges, and our DFT code for the host's permittivities, gap in HSE06 and competing phases, with our own scripts for the search, the relaxations and the size correction", "known_error": "As it's run here, against 16 measured levels of s and p elements on a site (12 in Si or Ge), this method was 0.09 eV off on average, or 7% of the gap (34% at worst), where guessing mid-gap is 31% off. That passed our mark. It gave no value for 2 more. The tests of the method as it's run here weren't blind: the calculation, and our rules for which values count, were refined after results on those cases had been seen, though nothing was fitted to them. Formation energies were checked only for 8 interstitial 3d metals in Si, and were 0.43 eV (16%) from measured ones on average, and mostly too low.", "formation_energies": "They are VASP's, all lowered by 0.01 eV, which is our DFT code's difference from it on single points at a charge of +4, each with its own elements. That is because VASP's PAW files here are lighter."}, "values": {"host_band_gap_in_HSE06_eV": 1.85, "stable_charges": null, "transition_levels": [{"charges": "+4/+2", "above_valence_band_eV": null, "below_conduction_band_eV": null}], "formation_energy_with_fermi_level_at_valence_band_top_eV": {"+4": -2.58, "+3": -1.08, "+2": null}, "formation_energy_with_fermi_level_in_mid_gap_eV": null, "growth_for_these_energies": {"favours_the_defect": "most", "chemical_potentials_from_elements_at_0_K_eV": {"Sn": 0.0, "S": -1.82}, "in_equilibrium_with": ["elemental Sn", "solid Hf₃S₅ (structure from our own calculations)"]}, "unpaired_electrons": {"+4": 0, "+2": 2}}, "bader_charges": {"method": "Bader's partition of r²SCAN+rVV10's density in our DFT code, on VASP's structures and spins, in units of e. They are usually much smaller than formal charges.", "by_the_cell's_charge": {"+4": {"guest": 1.11, "atom_that_it_replaces": -1.12, "nearest_neighbours": [{"element": "S", "count": 3, "mean_charge": -1.12, "in_the_perfect_crystal": -1.12}]}, "0": {"atom_that_it_replaces": -1.12, "nearest_neighbours": [{"element": "Hf", "count": 3, "mean_charge": 2.05, "in_the_perfect_crystal": 2.25}, {"element": "S", "count": 4, "mean_charge": -1.14, "in_the_perfect_crystal": -1.12}]}, "−1": {"guest": -0.36, "atom_that_it_replaces": -1.12, "nearest_neighbours": [{"element": "Hf", "count": 3, "mean_charge": 2.0, "in_the_perfect_crystal": 2.25}, {"element": "S", "count": 3, "mean_charge": -1.16, "in_the_perfect_crystal": -1.12}]}, "−2": {"guest": -0.51, "atom_that_it_replaces": -1.12, "nearest_neighbours": [{"element": "Hf", "count": 3, "mean_charge": 1.97, "in_the_perfect_crystal": 2.25}, {"element": "S", "count": 3, "mean_charge": -1.17, "in_the_perfect_crystal": -1.12}]}}}, "second_code": {"method": "Our DFT code repeated the stable states in r²SCAN+rVV10 as single points on VASP's structures and spins, with its own PAW files and its own energies of the elements. It then searched each for a lower electronic state, with the spin free and the atoms held. The structures, the band edges, any change in a larger supercell and any hydrogen-like estimate are taken from the first calculation, so those aren't checked.", "search_by_charge": {"+4": "It found no state more than 0.05 eV lower.", "0": "It found no state more than 0.05 eV lower.", "−1": "It found no state more than 0.05 eV lower.", "−2": "It found no state more than 0.05 eV lower."}}}, "HSE06": {"method": {"name": "HSE06 supercell at one k-point, with the atoms relaxed from where r²SCAN+rVV10 left them after a search in PBEsol, and corrected for its size, with r²SCAN+rVV10's changes of energy in a larger supercell of 108 atoms at four k-points", "program": "Our DFT code, after the semilocal runs in VASP 6.6.1, with our own scripts for the search, the relaxations and the size correction", "known_error": "As it's run here, against 18 measured levels of s and p elements on a site (13 in Si or Ge), this method was 0.08 eV off on average, or 9% of the gap (36% at worst), and mostly too high, where guessing mid-gap is 32% off. That passed our mark. The tests of the method as it's run here weren't blind: the calculation, and our rules for which values count, were refined after results on those cases had been seen, though nothing was fitted to them."}, "values": {"host_band_gap_eV": 1.86, "stable_charges": [4, 2, 0, -1], "further_charges_may_be_stable": true, "transition_levels": [{"charges": "+4/+2", "above_valence_band_eV": 1.36, "below_conduction_band_eV": 0.5}, {"charges": "+2/0", "above_valence_band_eV": 1.45, "below_conduction_band_eV": 0.41}, {"charges": "0/-1", "above_valence_band_eV": 1.78, "below_conduction_band_eV": 0.08}]}}, "DD-RSH-CAM": {"method": {"name": "DD-RSH-CAM supercell at one k-point, with the atoms relaxed from where r²SCAN+rVV10 left them after a search in PBEsol, and corrected for its size, with r²SCAN+rVV10's changes of energy in a larger supercell of 108 atoms at four k-points", "program": "Our DFT code, after the semilocal runs in VASP 6.6.1, with our own scripts for the search, the relaxations and the size correction", "known_error": "As it's run here, against 16 measured levels of s and p elements on a site (13 in Si or Ge), this method was 0.10 eV off on average, or 10% of the gap (42% at worst), and mostly too high, where guessing mid-gap is 31% off. That passed our mark. It gave no value for 2 more. The tests of the method as it's run here weren't blind: the calculation, and our rules for which values count, were refined after results on those cases had been seen, though nothing was fitted to them."}, "values": {"host_band_gap_eV": 2.07, "stable_charges": [4, 2, 0, -1, -2], "further_charges_may_be_stable": true, "transition_levels": [{"charges": "+4/+2", "above_valence_band_eV": 1.48, "below_conduction_band_eV": 0.59}, {"charges": "+2/0", "above_valence_band_eV": 1.57, "below_conduction_band_eV": 0.5}, {"charges": "0/-1", "above_valence_band_eV": 1.88, "below_conduction_band_eV": 0.19}, {"charges": "-1/-2", "above_valence_band_eV": 1.99, "below_conduction_band_eV": 0.07}]}}}, "explaining_quantities": {"about": "These are for the first supercell, and the charges that came out stable, except those whose energy is only an estimate. Each functional relaxes from the last one's structure, and stops once it's predicted to gain under 8 meV more (16 in r²SCAN, after its first step), so distances may be a few hundredths of an Å off its own minimum, or still the last one's. One k-point can split bonds that should be equal, by as much as 6% for a soft centre in a narrow gap, and so a splitting of that size doesn't show a real distortion. A guest's move off its site may be false too. Orbitals are Kohn–Sham ones at the supercell's one k-point, which misses the band edges, and count from that functional's own valence-band top with no correction for the cell's charge, so they aren't transition levels. The nearest atoms needn't all be bonded.", "host_band_edges_on_r²SCAN+rVV10's_structure_with_the_mean_potentials_aligned": {"r²SCAN+rVV10": {"valence_band_top_eV": 0.0, "conduction_band_bottom_eV": 1.35}, "HSE06": {"valence_band_top_eV": -0.3, "conduction_band_bottom_eV": 1.55}}, "host_static_permittivity_in_r²SCAN_principal_values": [5.4, 35.5, 35.5], "r²SCAN+rVV10": {"moments_and_shares": "within VASP's atomic spheres", "nearest_atoms_of_the_replaced_atom_Å": {"Hf": [2.54, 2.54, 2.54]}, "by_charge": {"+4": {"is_settled": false, "nearest_atoms_Å": {"S": [2.58, 2.59, 2.6]}, "guest_off_its_site_Å": 1.36, "largest_move_of_a_host_atom_Å": 0.3, "the_cell's_moment_μB": 0, "highest_filled_orbital": {"eV": -0.37, "percent_on_the_guest": 1}, "lowest_empty_orbital": {"eV": 1.39, "percent_on_the_guest": 8}}, "0": {"is_settled": false, "nearest_atoms_Å": {"Hf": [2.95, 3.01, 3.04], "S": [3.18, 3.26, 3.3, 3.58, 3.62, 3.64]}, "guest_off_its_site_Å": 0.54, "largest_move_of_a_host_atom_Å": 0.23, "the_cell's_moment_μB": 2, "moment_on_the_guest_μB": 0.52, "highest_filled_orbital": {"eV": 1.21, "percent_on_the_guest": 27}, "lowest_empty_orbital": {"eV": 1.47, "percent_on_the_guest": 10}}, "-1": {"is_settled": false, "nearest_atoms_Å": {"Hf": [2.87, 2.95, 2.97], "S": [3.17, 3.17, 3.29]}, "guest_off_its_site_Å": 0.57, "largest_move_of_a_host_atom_Å": 0.13, "the_cell's_moment_μB": 1, "moment_on_the_guest_μB": 0.3, "highest_filled_orbital": {"eV": 1.21, "percent_on_the_guest": 26}, "lowest_empty_orbital": {"eV": 1.54, "percent_on_the_guest": 2}}, "-2": {"is_settled": false, "nearest_atoms_Å": {"Hf": [2.81, 2.9, 2.92], "S": [3.17, 3.18, 3.29]}, "guest_off_its_site_Å": 0.54, "largest_move_of_a_host_atom_Å": 0.12, "the_cell's_moment_μB": 0, "highest_filled_orbital": {"eV": 1.36, "percent_on_the_guest": 27}, "lowest_empty_orbital": {"eV": 1.52, "percent_on_the_guest": 2}}}}, "HSE06": {"moments_and_shares": "Hirshfeld's and Voronoi's, in our DFT code", "nearest_atoms_of_the_replaced_atom_Å": {"Hf": [2.54, 2.54, 2.54]}, "by_charge": {"+4": {"nearest_atoms_Å": {"S": [2.58, 2.58, 2.59]}, "guest_off_its_site_Å": 1.37, "largest_move_of_a_host_atom_Å": 0.31, "the_cell's_moment_μB": 0, "highest_filled_orbital": {"eV": -0.39, "percent_on_the_guest": 1}, "lowest_empty_orbital": {"eV": 1.91, "percent_on_the_guest": 8}}, "+2": {"nearest_atoms_Å": {"S": [2.65, 3.0, 3.06], "Hf": [3.23, 3.28]}, "guest_off_its_site_Å": 0.97, "largest_move_of_a_host_atom_Å": 0.28, "the_cell's_moment_μB": 2, "moment_on_the_guest_μB": 0.66, "highest_filled_orbital": {"eV": 1.14, "percent_on_the_guest": 29}, "lowest_empty_orbital": {"eV": 1.87, "percent_on_the_guest": 12}}, "0": {"nearest_atoms_Å": {"Hf": [2.97, 3.04, 3.11], "S": [3.13, 3.17, 3.24, 3.58, 3.61, 3.64, 3.67, 3.71, 3.71]}, "guest_off_its_site_Å": 0.61, "largest_move_of_a_host_atom_Å": 0.25, "the_cell's_moment_μB": 2, "moment_on_the_guest_μB": 0.76, "highest_filled_orbital": {"eV": 1.39, "percent_on_the_guest": 27}, "lowest_empty_orbital": {"eV": 2.0, "percent_on_the_guest": 11}}, "-1": {"nearest_atoms_Å": {"Hf": [2.87, 2.97, 2.99], "S": [3.16, 3.17, 3.27]}, "guest_off_its_site_Å": 0.58, "largest_move_of_a_host_atom_Å": 0.13, "the_cell's_moment_μB": 1, "highest_filled_orbital": {"eV": 1.47, "percent_on_the_guest": 25}, "lowest_empty_orbital": {"eV": 2.03, "percent_on_the_guest": 2}}}}, "DD-RSH-CAM": {"moments_and_shares": "Hirshfeld's and Voronoi's, in our DFT code", "nearest_atoms_of_the_replaced_atom_Å": {"Hf": [2.54, 2.54, 2.54]}, "by_charge": {"+4": {"nearest_atoms_Å": {"S": [2.57, 2.58, 2.58]}, "guest_off_its_site_Å": 1.38, "largest_move_of_a_host_atom_Å": 0.31, "the_cell's_moment_μB": 0, "highest_filled_orbital": {"eV": -0.39, "percent_on_the_guest": 1}, "lowest_empty_orbital": {"eV": 2.13, "percent_on_the_guest": 8}}, "+2": {"nearest_atoms_Å": {"S": [2.63, 2.98, 3.04], "Hf": [3.26]}, "guest_off_its_site_Å": 1.0, "largest_move_of_a_host_atom_Å": 0.28, "the_cell's_moment_μB": 2, "moment_on_the_guest_μB": 0.61, "highest_filled_orbital": {"eV": 1.22}, "lowest_empty_orbital": {"eV": 2.11, "percent_on_the_guest": 11}}, "0": {"nearest_atoms_Å": {"Hf": [3.0, 3.06, 3.13], "S": [3.1, 3.14, 3.22, 3.57, 3.6, 3.64, 3.67, 3.71, 3.72]}, "guest_off_its_site_Å": 0.64, "largest_move_of_a_host_atom_Å": 0.25, "the_cell's_moment_μB": 2, "moment_on_the_guest_μB": 0.74, "highest_filled_orbital": {"eV": 1.41, "percent_on_the_guest": 26}, "lowest_empty_orbital": {"eV": 2.21, "percent_on_the_guest": 11}}, "-1": {"nearest_atoms_Å": {"Hf": [2.9, 3.0, 3.02], "S": [3.14, 3.14, 3.25, 3.62]}, "guest_off_its_site_Å": 0.6, "largest_move_of_a_host_atom_Å": 0.14, "the_cell's_moment_μB": 1, "highest_filled_orbital": {"eV": 1.48, "percent_on_the_guest": 25}, "lowest_empty_orbital": {"eV": 2.25, "percent_on_the_guest": 3}}, "-2": {"nearest_atoms_Å": {"Hf": [2.83, 2.93, 2.96], "S": [3.13, 3.15, 3.25]}, "guest_off_its_site_Å": 0.57, "largest_move_of_a_host_atom_Å": 0.14, "the_cell's_moment_μB": 0, "highest_filled_orbital": {"eV": 1.62, "percent_on_the_guest": 27}, "lowest_empty_orbital": {"eV": 2.24, "percent_on_the_guest": 4}}}}}, "structure": {"host": {"relaxed_in": "r²SCAN+rVV10", "relaxed_by": "our DFT code", "cell": {"a": 3.63, "c": 5.88}, "sites": [["Hf", "1a", 0, 0, 0], ["S", "2d", "1/3", "2/3", 0.2446]], "starting_structure": "a calculated one from the Materials Project"}, "defect_in_r²SCAN+rVV10": {"supercell_vectors_Å": [[10.891, 0.0, 0.0], [5.446, 9.432, 0.0], [0.0, 0.0, 11.76]], "the_16_nearest_atoms_from_the_guest_by_charge_Å": {"+4, not settled": [["S", -1.73, -1.01, 1.63], ["S", 0.02, 2.01, 1.63], ["S", 1.75, -1.01, 1.63], ["S", -3.49, 0.03, -1.35], ["S", -1.71, -3.04, -1.35], ["S", -1.75, 3.05, -1.35], ["Hf", -1.96, 1.17, -3.01], ["S", 1.77, -3.05, -1.36], ["Hf", 0.03, -2.28, -3.02], ["Hf", 2.03, 1.17, -2.98], ["S", 1.83, 3.07, -1.33], ["S", 3.58, 0.04, -1.33], ["Hf", -1.85, 1.07, 3.25], ["Hf", 0.01, -2.16, 3.25], ["Hf", 1.87, 1.07, 3.25], ["S", -3.58, 2.07, 1.68]], "0, not settled": [["Hf", -1.82, 1.14, -2.02], ["Hf", 1.93, 1.12, -2.02], ["Hf", 0.07, -2.13, -2.16], ["S", -1.7, -0.95, 2.51], ["S", 1.86, -0.95, 2.5], ["S", 0.07, 2.14, 2.51], ["S", -1.74, -3.07, -0.58], ["S", -3.58, 0.03, -0.54], ["S", 1.85, -3.08, -0.57], ["S", 3.65, 0.03, -0.54], ["S", -1.76, 3.22, -0.54], ["S", 1.86, 3.18, -0.55], ["S", -1.77, -0.98, -3.41], ["S", 0.04, 2.12, -3.38], ["S", 1.89, -1.0, -3.44], ["Hf", 0.08, -2.03, 3.98]], "-1, not settled": [["Hf", 1.77, 1.07, -1.98], ["Hf", -1.83, 1.13, -2.03], ["Hf", 0.03, -2.11, -2.09], ["S", 1.75, -0.95, 2.47], ["S", -1.73, -0.94, 2.48], ["S", 0.0, 2.16, 2.48], ["S", -1.79, -3.11, -0.59], ["S", -3.61, 0.03, -0.57], ["S", 1.85, -3.13, -0.57], ["S", 3.65, 0.02, -0.55], ["S", 1.83, 3.2, -0.55], ["S", -1.8, 3.22, -0.55], ["S", -1.81, -1.0, -3.43], ["S", 1.86, -1.01, -3.44], ["S", 0.02, 2.16, -3.43], ["Hf", 0.02, -2.03, 3.98]], "-2, not settled": [["Hf", 1.75, 1.04, -1.93], ["Hf", -1.86, 1.08, -1.95], ["Hf", -0.02, -2.12, -2.01], ["S", 1.71, -0.96, 2.49], ["S", -1.75, -0.94, 2.48], ["S", -0.03, 2.13, 2.51], ["S", -1.85, -3.14, -0.54], ["S", 3.65, -0.02, -0.54], ["S", 1.82, -3.17, -0.53], ["S", 1.79, 3.2, -0.52], ["S", -3.68, 0.01, -0.53], ["S", -1.86, 3.2, -0.51], ["S", -0.03, 2.11, -3.38], ["S", 1.8, -1.03, -3.4], ["S", -1.85, -1.03, -3.39], ["Hf", -0.03, -2.05, 3.98]]}}}, "notes": {"on all the methods": ["Charges from +4 to −2 were calculated, in a supercell of 54 atoms whose images lie 10.9 Å apart. There, at one mean-value k-point, away from Γ, VASP relaxed 92 defect structures with PBEsol, and then, with r²SCAN+rVV10, the best at each charge that the defect held. A relaxation stops, often at its first step in the second functional, once it is predicted to gain under 4 meV more in the first or 8 meV in the second (16 after its first step), and that gain is counted. One that runs out of steps may have up to 50 meV left. The size correction (after Kumagai and Oba) uses a static permittivity of 5 to 36 by axis. Of the structures in PBEsol, 48 began from random distortions, at charges of +4, +3, +2, 0, −1 and −2, and seven of these came to no usable end. Where PBEsol left other forms near the best there, the lowest few were relaxed in r²SCAN+rVV10 too. Last, 14 in PBEsol began from the best structure of a nearby charge. That stage found no clearly lower state that is counted. Since the first supercell's size can decide between close structures, six more of them, at charges of +4, +3, +2 and 0, were relaxed in r²SCAN+rVV10 in a larger one too. No clearly lower state came of that.", "No charge more positive than +4 was calculated, though it may reach one, so a level may be missing, and the formation energy too high.", "At a charge of +4 the larger supercell changed the energy by far more than is usual, so the two cells may have relaxed to different structures, and the energies and levels there are less sure.", "Only the nearest neighbours are listed, so longer bonds may be left out.", "Every value leaves out spin–orbit coupling, which in r²SCAN+rVV10 hardly changes the host's gap.", "The host was relaxed with its symmetry kept. On a coarser k-mesh that both codes took, VASP's gap with the supercell's PAW files differs from our DFT code's in HSE06 by −0.019 eV (−1.0%), and in DD-RSH-CAM by −0.070 eV (−3.4%). The conduction-band bottom is set by our DFT code's gap, so depths below it from VASP's cells would change by as much against VASP's own.", "DD-RSH-CAM's share of exact exchange comes from the electronic permittivity in r²SCAN, and wasn't made self-consistent. Fitted to the screening in the random-phase approximation on r²SCAN's bands, its inverse range is 1.31 Å⁻¹.", "The search can still miss a lower structure. In 91 settled defects of a random sample, twelve further random starting structures at each charge that they held lowered the least energy at some Fermi level by over 0.1 eV in 11, in r²SCAN's first supercell. The median of those falls was 0.4 eV (17% of the gap), and the largest 1.9 eV. Counting unstable charges too, 27 of 424 states fell by over 0.1 eV. This record's values include no such further random structures.", "To scale any error here, 0.1 eV is 5.4% of this crystal's gap in HSE06. The tests and other runs of ours that the methods' notes cite mostly used earlier builds of the programs."], "on r²SCAN+rVV10": ["Aligned by the mean electrostatic potential, HSE06's valence-band top lies 0.30 eV below r²SCAN+rVV10's, and its conduction-band bottom 0.20 eV above r²SCAN+rVV10's, whose gap is 1.35 eV with the supercell's settings. Unless it is said below, a deep level stays put while those edges move, so its depth changes by that edge's shift.", "With r²SCAN+rVV10, VASP also relaxed the states that are stable or nearly so in a larger supercell, of 108 atoms whose images lie 13.9 Å apart, and corrected them likewise. That changed their energies by +1.27 eV at +4, +0.78 eV at +3, +0.36 eV at +2, +0.16 eV at +1, +0.03 eV at 0, +0.06 eV at −1 and +0.09 eV at −2. In that cell they and the perfect crystal were last relaxed with four k-points in place of one, which by itself changed their energies by up to 0.04 eV, except that a state with a trapped or a widely spread carrier kept one, and takes that change from a state without it. The results include those changes, while the structures and the relaxation that follows a capture are the first cell's. Any other charge takes the change of the nearest one that was repeated. Counting from the valence-band top, the first cell alone gave (+4/+3) not settled; (+3/+2) not settled; (+2/−1) not settled; (−1/−2) at 1.77 eV. Not all of that is settled. A still larger cell might move (+4/0) and the formation energy by up to as much again, either way.", "It isn't clear whether one of its orbitals shifts with a band edge from r²SCAN to HSE06, which leaves its level (−1/−2) unsettled.", "At a charge of −2, it has 3 Hf at 2.81 to 2.92 Å and 3 S at 3.17 to 3.29 Å, where S had 3 Hf at 2.54 Å, and lies 0.5 Å off the site. At a charge of −1, with one unpaired electron and 62% of the atoms' spin on one Sn and one Hf, it has 3 Hf at 2.87 to 2.97 Å and 3 S at 3.17 to 3.29 Å, where S had 3 Hf at 2.54 Å, and lies 0.6 Å off the site. At a charge of 0, with two unpaired electrons and 42% of the atoms' spin on one Sn, it has 3 Hf at 2.95 to 3.04 Å and 4 S at 3.18 to 3.58 Å, where S had 3 Hf at 2.54 Å and 1 S at 3.63 Å, and lies 0.5 Å off the site. At a charge of +4, it has 3 S at 2.59 Å, where S had 3 Hf at 2.54 Å (of which 3 Hf are now 3.78 Å away), and lies 1.4 Å off the site.", "The following capture's numbers are only for information, and aren't settled, since the energy of one of its two charges isn't. At a charge of 0 the defect can capture a hole from the valence-band top, which frees 0.98 eV. The atoms then move, by 4.0 amu^½ Å in mass-weighted distance, and give 0.38 eV to phonons, so the emission peaks at 0.60 eV. Of that relaxation, 0.18 eV is the correction for the cell's size, mostly for the ions' polarisation beyond it. The motion and its forces are only those within the cell. By the forces that set off that motion, the phonons' mean energy is 18 meV, and so the Huang–Rhys factor is 21. That makes the band 0.20 eV wide at half its height in the cold, and 0.34 eV at 300 K. The two states' parabolas cross 0.24 eV up, which is the classical barrier to capture without light. Any error in HSE06's gap passes into these energies. This capture is at the level (+1/0), 0.98 eV above the valence-band top and 0.87 eV below the conduction-band bottom. That isn't among the levels above, since the state at a charge of +1 misses being stable by 0.36 eV where it comes nearest. In that state, with one unpaired electron and 52% of the atoms' spin on one Sn and one Hf, it has 4 S at 2.73 to 3.30 Å and 2 Hf at 3.03 to 3.09 Å, where S had 3 Hf at 2.54 Å (of which 1 Hf is now 3.66 Å away), and lies 0.9 Å off the site.", "The energy at a charge of −2 turns on whether one of its orbitals shifts with a band edge from r²SCAN to HSE06, so neither that nor its levels are settled. The charge +2 misses being stable by 0.09 eV. But its electron is taken to move with the conduction-band bottom from r²SCAN to HSE06, which adds 0.20 eV, while those at 0 aren't, in much the same structure. So it may be stable, and its energy and levels aren't settled. Whether a charge more negative than +2 is stable isn't known, since that turns on an energy that this method can't give.", "These numbers aren't settled, and are only for information. The charges that came out stable are +4, 0, −1 and −2. With the Fermi level at the valence-band top, the formation energy came out at 0.19 eV at a charge of +2, 1.81 eV at +1, 2.79 eV at 0, 4.47 eV at −1 and 6.26 eV at −2. Counted from the valence-band top, the runs put the level (+4/0) at 1.34 eV, the level (0/−1) at 1.67 eV and the level (−1/−2) at 1.80 eV. In mid-gap the formation energy came out at 1.12 eV.", "With the Fermi level less than 0.65 eV above the valence-band top its energy is below zero, so it would form until it had pushed the Fermi level back.", "Its structure at a charge of +2 isn't described here, and may differ by bonds that are broken or made.", "The chemical potentials rest on energies at 0 K in r²SCAN+rVV10, by our DFT code, of the elements, the host and any competing phases, each relaxed within its symmetry and searched for lower magnetic states in small cells. Those phases were picked from lists of known and predicted crystals by earlier calculations and learned potentials' estimates, so one may have been missed. Unmeasured cells that seem to be only the host with a little of the guest weren't counted.", "The potentials depend on a compound of which our lists have no measured structure. If it isn't really so stable, the defect would usually cost less."], "on HSE06": ["Our DFT code then relaxed the perfect cell and eight of the defect's structures in HSE06, on the same lattice but without dispersion forces. The perfect cell's atoms moved by up to 0.01 Å, which gained 0.01 eV, and the defect's structures were given the same moves beforehand. The valence-band top and the gap of 1.86 eV are HSE06's by our DFT code for the crystal's own cell, whose atoms were relaxed likewise, but on a k-mesh and with its symmetry kept. That widened the gap by 0.01 eV.", "At each structure's end our DFT code searched for a lower electronic state, with the net spin free. The atoms were held in that search, so it can miss a state that is lower only once they have moved. For the states that count it found none more than 0.03 eV lower.", "With r²SCAN+rVV10, VASP also relaxed the states that are stable or nearly so in a larger supercell, of 108 atoms whose images lie 13.9 Å apart, and corrected them likewise. That changed their energies by +1.27 eV at +4, +0.78 eV at +3, +0.36 eV at +2, +0.16 eV at +1, +0.03 eV at 0, +0.06 eV at −1 and +0.09 eV at −2. In that cell they and the perfect crystal were last relaxed with four k-points in place of one, which by itself changed their energies by up to 0.04 eV, except that a state with a trapped or a widely spread carrier kept one, and takes that change from a state without it. HSE06 wasn't run in that cell, and its energies at those charges are given the same changes. A still larger cell might move a level by up to as much again, either way. Any other charge takes the change of the nearest one that was repeated.", "As the Fermi level rises through the gap, the defect's charge goes from +4 to +2, then 0, then −1. (+4/+2) lies 1.36 eV above the valence-band top and 0.50 eV below the conduction-band bottom. It takes more than one electron at once, but there the charge +3 lies 0.02 eV higher, so near that a negative U isn't shown. (+2/0) lies 1.45 eV above the valence-band top and 0.41 eV below the conduction-band bottom. It takes more than one electron at once, but there the charge +1 lies 0.02 eV higher, so near that a negative U isn't shown. (0/−1) lies 1.78 eV above the valence-band top and 0.08 eV below the conduction-band bottom.", "Counting from the valence-band top, the study from r²SCAN+rVV10's energies, in HSE06's gap of 1.85 eV on r²SCAN's structure, has (+4/0) at 1.34 eV; (0/−1) at 1.67 eV; (−1/−2) at 1.80 eV. Not all of that study's levels are settled.", "At a charge of −1, with one unpaired electron and 59% of the atoms' spin on one Sn and one Hf, it has 3 Hf at 2.87 to 2.99 Å and 3 S at 3.16 to 3.27 Å, where S had 3 Hf at 2.55 Å, and lies 0.6 Å off the site. At a charge of 0, with two unpaired electrons and 38% of the atoms' spin on one Sn, it has 3 Hf at 2.97 to 3.11 Å and 5 S at 3.13 to 3.61 Å, where S had 3 Hf at 2.55 Å and 2 S at 3.63 Å, and lies 0.6 Å off the site. At a charge of +2, with two unpaired electrons and 33% of the atoms' spin on one Sn, it has 3 S at 2.65 to 3.06 Å and 1 Hf at 3.23 Å, where S had 3 Hf at 2.55 Å (of which 2 Hf are now 3.28 to 3.64 Å away), and lies 1.0 Å off the site. At a charge of +4, it has 3 S at 2.58 Å, where S had 3 Hf at 2.55 Å (of which 3 Hf are now 3.81 Å away), and lies 1.4 Å off the site.", "The defect's own relaxation in HSE06 gained 0.02 eV at +4, 0.03 eV at +3, 0.03 eV at +2, 0.03 eV at +1, 0.04 eV at 0, 0.03 eV at −1 and 0.02 eV at −2.", "The following capture's numbers are only for information, and aren't settled, since one of its two states isn't counted as stable. At a charge of +2 the defect can capture a hole from the valence-band top, which frees 1.34 eV. The atoms then move, by 6.5 amu^½ Å in mass-weighted distance, and give 0.65 eV to phonons, so the emission peaks at 0.68 eV. Of that relaxation, 0.26 eV is the correction for the cell's size, mostly for the ions' polarisation beyond it. The motion and its forces are only those within the cell. By the forces that set off that motion, the phonons' mean energy is 22 meV, and so the Huang–Rhys factor is 30. That makes the band 0.28 eV wide at half its height in the cold, and 0.45 eV at 300 K. The two states' parabolas cross 0.18 eV up, which is the classical barrier to capture without light. Any error in HSE06's gap passes into these energies. This capture is at the level (+3/+2), 1.34 eV above the valence-band top and 0.53 eV below the conduction-band bottom. That isn't among the levels above, since the state at a charge of +3 misses being stable by 0.02 eV where it comes nearest. In that state, with one unpaired electron and 35% of the atoms' spin on one Sn and one Hf, it has 3 S at 2.63 to 2.77 Å, where S had 3 Hf at 2.55 Å (of which 3 Hf are now 3.59 to 3.81 Å away), and lies 1.2 Å off the site.", "The level (0/−1) lies so near the conduction-band bottom that the charge −1 may not be stable."], "on DD-RSH-CAM": ["Our DFT code then relaxed the perfect cell and eight of the defect's structures in DD-RSH-CAM, on the same lattice but without dispersion forces. The perfect cell's atoms moved by up to 0.01 Å, which gained 0.02 eV, and the defect's structures were given the same moves beforehand. The valence-band top and the gap of 2.07 eV are DD-RSH-CAM's by our DFT code for the crystal's own cell, whose atoms were relaxed likewise, but on a k-mesh and with its symmetry kept. That hardly changed the gap. DD-RSH-CAM's share of exact exchange falls from 100% at short range to 13% at long range, which is the inverse of the crystal's electronic permittivity, and is half way between at 0.4 Å. Where a band edge is made of d levels whose shell isn't full, DD-RSH-CAM's gap can be far too wide: by 1 to 3 eV in the monoxides from MnO to NiO (Liu et al., 2020, J. Phys.: Condens. Matter 32, 015502). In our tests it is 0.7 eV too wide in TiO₂, whose shell is empty, and in LiCoO₂, whose cobalt has no moment, it is 6.5 eV where HSE06 gives 4.2.", "At each structure's end our DFT code searched for a lower electronic state, with the net spin free. The atoms were held in that search, so it can miss a state that is lower only once they have moved. For the states that count it found none more than 0.03 eV lower.", "With r²SCAN+rVV10, VASP also relaxed the states that are stable or nearly so in a larger supercell, of 108 atoms whose images lie 13.9 Å apart, and corrected them likewise. That changed their energies by +1.27 eV at +4, +0.78 eV at +3, +0.36 eV at +2, +0.16 eV at +1, +0.03 eV at 0, +0.06 eV at −1 and +0.09 eV at −2. In that cell they and the perfect crystal were last relaxed with four k-points in place of one, which by itself changed their energies by up to 0.04 eV, except that a state with a trapped or a widely spread carrier kept one, and takes that change from a state without it. DD-RSH-CAM wasn't run in that cell, and its energies at those charges are given the same changes. A still larger cell might move a level by up to as much again, either way. Any other charge takes the change of the nearest one that was repeated.", "As the Fermi level rises through the gap, the defect's charge goes from +4 to +2, then 0, then −1, then −2. (+4/+2) lies 1.48 eV above the valence-band top and 0.59 eV below the conduction-band bottom. It takes more than one electron at once, but there the charge +3 lies 0.00 eV higher, so near that a negative U isn't shown. (+2/0) lies 1.57 eV above the valence-band top and 0.50 eV below the conduction-band bottom. It takes more than one electron at once, but there the charge +1 lies 0.01 eV higher, so near that a negative U isn't shown. (0/−1) lies 1.88 eV above the valence-band top and 0.19 eV below the conduction-band bottom. (−1/−2) lies 1.99 eV above the valence-band top and 0.07 eV below the conduction-band bottom.", "Counting from the valence-band top, the study from r²SCAN+rVV10's energies, in HSE06's gap of 1.9 eV, has (+4/0) at 1.34 eV; (0/−1) at 1.67 eV; (−1/−2) at 1.80 eV. That puts (+4/0) 0.51 eV, (0/−1) 0.18 eV and (−1/−2) 0.06 eV below HSE06's conduction-band bottom. Not all of that study's levels are settled.", "At a charge of −2, it has 3 Hf at 2.83 to 2.96 Å and 3 S at 3.13 to 3.25 Å, where S had 3 Hf at 2.55 Å, and lies 0.6 Å off the site. At a charge of −1, with one unpaired electron and 57% of the atoms' spin on one Sn and one Hf, it has 3 Hf at 2.90 to 3.02 Å and 3 S at 3.14 to 3.25 Å, where S had 3 Hf at 2.55 Å, and lies 0.6 Å off the site. At a charge of 0, with two unpaired electrons and 37% of the atoms' spin on one Sn, it has 3 Hf at 3.00 to 3.13 Å and 6 S at 3.10 to 3.64 Å, where S had 3 Hf at 2.55 Å and 3 S at 3.63 Å, and lies 0.6 Å off the site. At a charge of +2, with two unpaired electrons and 31% of the atoms' spin on one Sn, it has 3 S at 2.63 to 3.04 Å, where S had 3 Hf at 2.55 Å (of which 3 Hf are now 3.26 to 3.67 Å away), and lies 1.0 Å off the site. At a charge of +4, it has 3 S at 2.58 Å, where S had 3 Hf at 2.55 Å (of which 3 Hf are now 3.81 Å away), and lies 1.4 Å off the site.", "The defect's own relaxation in DD-RSH-CAM gained 0.01 eV at +4, 0.02 eV at +3, 0.03 eV at +2, 0.03 eV at +1, 0.05 eV at 0, 0.02 eV at −1 and 0.02 eV at −2.", "The following capture's numbers are only for information, and aren't settled, since one of its two states isn't counted as stable. At a charge of +2 the defect can capture a hole from the valence-band top, which frees 1.48 eV. The atoms then move, by 6.4 amu^½ Å in mass-weighted distance, and give 0.62 eV to phonons, so the emission peaks at 0.86 eV. Of that relaxation, 0.27 eV is the correction for the cell's size, mostly for the ions' polarisation beyond it. The motion and its forces are only those within the cell. By the forces that set off that motion, the phonons' mean energy is 22 meV, and so the Huang–Rhys factor is 28. That makes the band 0.27 eV wide at half its height in the cold, and 0.43 eV at 300 K. The two states' parabolas cross 0.30 eV up, which is the classical barrier to capture without light. Any error in DD-RSH-CAM's gap passes into these energies. This capture is at the level (+3/+2), 1.48 eV above the valence-band top and 0.59 eV below the conduction-band bottom. That isn't among the levels above, since the state at a charge of +3 misses being stable by 0.00 eV where it comes nearest. In that state, with one unpaired electron and 33% of the atoms' spin on one Sn and one Hf, it has 3 S at 2.62 to 2.76 Å, where S had 3 Hf at 2.55 Å (of which 3 Hf are now 3.60 to 3.81 Å away), and lies 1.2 Å off the site.", "That near the conduction-band bottom, and at so high a charge, (−1/−2) may not lie in the gap at all, given the error of the correction for the cell's size.", "The charge −1 is stable by only 0.06 eV, which is within this method's error, so it may not be stable at all."]}, "run_times": ["HSE06 single point, with a search for lower states, in our DFT code, 2 runs (54 atoms): 207 to 953 s each on 8 vCPUs (AMD EPYC, Intel Xeon).", "HSE06 relaxation, with a search for lower states, in our DFT code, 10 runs (54 atoms): 173 to 1,535 s each on 8 vCPUs (AMD EPYC, Intel Xeon).", "HSE06 band edges of the host in our DFT code (3 atoms): 7 s on 16 vCPUs (AMD EPYC).", "HSE06 relaxation of the host's own cell in our DFT code (3 atoms): 13 s on 8 vCPUs (Intel Xeon).", "HSE06 band edges of the host in our DFT code (3 atoms): 11 s on 8 vCPUs (AMD EPYC).", "DD-RSH-CAM single point, with a search for lower states, in our DFT code, 2 runs (54 atoms): 289 to 507 s each on 8 vCPUs (AMD EPYC).", "DD-RSH-CAM relaxation, with a search for lower states, in our DFT code, 10 runs (54 atoms): 166 to 4,191 s each on 8 vCPUs (AMD EPYC, Intel Xeon).", "DD-RSH-CAM band edges of the host in our DFT code (3 atoms): 7 s on 16 vCPUs (AMD EPYC).", "DD-RSH-CAM relaxation of the host's own cell in our DFT code (3 atoms): 11 s on 8 vCPUs (AMD EPYC).", "DD-RSH-CAM band edges of the host in our DFT code (3 atoms): 16 s on 8 vCPUs (Intel Xeon).", "HSE06 single point of a reference in our DFT code, 2 runs (2 to 32 atoms): 12 to 44 s each on 8 vCPUs (AMD EPYC).", "r²SCAN+rVV10 single point, with a search for lower states, in our DFT code, 5 runs (54 atoms): 60 to 289 s each on 8 vCPUs (AMD EPYC, Intel Xeon).", "r²SCAN+rVV10 single point of a reference in our DFT code, 2 runs (2 to 32 atoms): 3 to 5 s each on 8 vCPUs (AMD EPYC)."]}